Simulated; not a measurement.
{"material": "amorphous Si₆₀Y₄₀ oxide", "nominal_atomic_percent": {"O": 64.29, "Si": 21.43, "Y": 14.29}, "how_its_cells_were_made": "The learned potential PET-MAD-S 1.6 cooled 6 melts of about 98 atoms (starting temperature 3900 to 4400 K) at 87 to 97 K/ps, with its pressure corrected to DFT's, to 45% of their starting temperature, and then to 300 K in a few ps. VASP, in r²SCAN+rVV10 without spin, then relaxed each glass's atoms and volume at 0 K. Springs kept the hot anions from pairing. So fast a quench leaves more disorder than a real glass has, and the composition may really crystallise or unmix.", "cell": "Number 5 of 6. One cell's values scatter about the glass's.", "atoms_in_the_cell": {"O": 63, "Si": 21, "Y": 14}, "structure": {"method": "A learned potential's quench, last relaxed in r²SCAN+rVV10 by our DFT code.", "cubic_cell_side_angstrom": 11.089, "positions_angstrom": {"O": [[2.61, 6.93, 6.45], [6.48, 5.07, 1.06], [7.25, 0.92, 7.72], [6.54, 6.8, 5.25], [8.19, 10.21, 5.11], [3.27, 5.2, 8.12], [3.05, 3.03, 4.58], [5.69, 10.8, 0.74], [0.19, 4.62, 0.87], [7.68, 9.18, 0.28], [1.64, 9.26, 5.58], [4.4, 4.83, 5.64], [10.62, 4.82, 5.09], [9.76, 1.52, 8.63], [8.55, 7.64, 7.93], [9.52, 7.34, 4.82], [1.42, 0.06, 7.2], [10.46, 8.22, 9.67], [5.82, 10.64, 5.83], [10.02, 9.36, 3.26], [8.06, 6.24, 10.14], [2.58, 2.34, 8.78], [8.26, 3.39, 9.49], [9.17, 6.9, 2.24], [6.28, 0.31, 3.37], [4.85, 2.82, 10.28], [7.05, 5.56, 7.58], [10.67, 9.09, 7.2], [2.91, 0.28, 4.64], [0.24, 1.92, 11.06], [6.03, 7.39, 8.92], [9.07, 0.78, 3.46], [0.62, 5.52, 7.41], [1.2, 0.42, 2.71], [2.9, 0.88, 10.72], [4.37, 7.99, 4.84], [0.07, 2.88, 3.13], [2.29, 3.55, 10.99], [3.9, 5.76, 1.06], [1.73, 7.28, 8.94], [6.6, 2.12, 5.5], [8.93, 10.17, 8.72], [3.82, 0.37, 2.22], [1.46, 7.89, 0.38], [4.99, 4.3, 3.12], [6.48, 8.95, 3.66], [1.44, 9.83, 9.86], [2.68, 9.26, 2.75], [5.92, 2.13, 1.75], [9.7, 3.88, 7.26], [5.7, 6.84, 2.65], [2.72, 5.52, 3.56], [6.1, 10.01, 9.36], [10.72, 10.99, 5.3], [11.02, 3.74, 9.44], [4.57, 1.29, 7.1], [0.46, 7.05, 3.07], [4.27, 8.59, 10.52], [1.09, 3.08, 6.49], [7.73, 0.66, 10.34], [8.7, 2.98, 1.7], [8.12, 4.48, 4.06], [4.31, 8.8, 7.79]], "Si": [[0.98, 8.26, 9.97], [6.71, 10.3, 4.49], [3.32, 2.41, 10.26], [6.85, 10.38, 10.76], [8.38, 0.59, 8.8], [5.4, 0.66, 2.02], [0.53, 10.08, 6.36], [10.06, 7.69, 3.37], [2.04, 6.21, 7.77], [9.52, 10.56, 4.25], [2.59, 10.83, 3.16], [5.11, 8.73, 9.19], [0.65, 3.49, 10.9], [0.04, 4.31, 6.5], [5.76, 7.58, 4.11], [9.63, 8.75, 8.39], [5.17, 5.42, 1.93], [7.48, 6.61, 8.71], [3.75, 4.43, 4.21], [9.63, 3.22, 8.76], [6.1, 1.09, 6.58]], "Y": [[9.92, 4.64, 2.88], [4.89, 6.6, 6.84], [2.99, 9.86, 0.47], [1.21, 1.88, 4.58], [1.85, 6.0, 1.42], [2.22, 7.56, 4.4], [10.32, 1.47, 1.84], [3.55, 10.34, 6.45], [7.55, 7.13, 0.9], [3.37, 3.26, 6.97], [7.29, 2.63, 3.5], [1.09, 0.81, 9.25], [8.44, 5.72, 5.77], [6.88, 3.18, 0.0]]}}, "density": {"method": "The volume that VASP's r²SCAN+rVV10 gave after the learned potential's quench.", "known_error": "It was 4% from the measured density (root mean square) in 45 oxide glasses and dense films.", "g_per_cm3": 3.46}, "thermal_conductivity": {"method": "Calculated by the harmonic theory of Allen and Feldman, in r²SCAN+rVV10 without spin, by our plane-wave PAW DFT code. That relaxed the cell's atoms again at its volume, to 0.003 eV/Å, and found its force constants by perturbation theory, at 500 eV and Γ. They were interpolated to 4×4×4 wavevectors, with the long-ranged forces of the Born charges. A mode's diffusivity sums its couplings to the others by the heat flux, and we gave that sum's delta function a Gaussian's standard deviation of 1.3 meV, which is four spacings of the lower half of the modes. The modes have Bose–Einstein statistics, and the structure is frozen at every temperature. Anharmonicity, the long free paths of sound waves, any electrons' heat and a film's interfaces are left out.", "known_error": "It usually reads low, and it failed its check on films. For about 55 bulk oxide glasses at room temperature, it gave a median 0.8 of the measured value, and 0.65 to 1.1 for eight in ten. About a quarter of those were measured as diffusivities, which we multiplied by our own heat capacities. For 19 oxide and nitride films the median was 0.8 too, but that range was 0.5 to 1.6, and it predicted the changes between one laboratory's films no better than assuming none. In–Zn and In–Ga–Zn oxides read 0.45 to 0.75, and no oxide of Hf or Zr could be checked. Other temperatures are nearly unchecked, and the cold values can be much lower still, as Si₃N₄'s was at 100 K.", "at_300_k_w_per_m_k": 0.749, "along_x_y_and_z_at_300_k_w_per_m_k": [0.795, 0.708, 0.743], "by_temperature_w_per_m_k": {"100 K": 0.417, "150 K": 0.553, "200 K": 0.642, "250 K": 0.703, "300 K": 0.749, "400 K": 0.809, "500 K": 0.847, "600 K": 0.872}}, "dielectric_response": {"method": "Perturbation theory in r²SCAN+rVV10 by our DFT code, on a shifted 2×2×2 mesh, with the ions' part from the harmonic modes at Γ. One soft mode can dominate that part in a cell.", "known_error": "These weren't themselves checked against measurements. In 356 oxide cells both constants were a median 2% above those of a method in VASP, whose static constant erred by about 25% against measured oxides. That one was 1.6 to 1.8 times too high for five of nine films with much La or Zr, and only 0.4 to 0.6 of the four highest measured constants, those of Nb₂O₅, SrTa₂O₆, LaLuO₃ and a bismuth borate.", "electronic_dielectric_constant": 2.82, "static_dielectric_constant": 8.87, "mean_born_charges_e": {"O": -1.88, "Si": 3.24, "Y": 3.61}}, "run_times": ["r²SCAN+rVV10 relaxation, perturbation theory with a field and Allen–Feldman sums in our DFT code (98 atoms): 533 s on 16 vCPUs (AMD EPYC)."]}